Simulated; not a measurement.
{"formula": "BiZnF5", "space_group": "C2/c", "property": "elastic stiffness", "method": {"name": "r²SCAN, from the stresses under small strains with the atoms relaxed, at 0 K", "program": "dft", "known_error": "In our tests of r²SCAN on semiconductors and insulators without moments, the bulk modulus was typically 6% from the measured one (167 crystals), and the shear modulus 4%, mostly too high (57)."}, "notes": ["The values leave out spin–orbit coupling.", "The remaining notes are on the crystal's structure and ground state.", "Without spin–orbit coupling, the gap in r²SCAN of a compound of Pb, Bi or Po can be far wider than the real one, as it is in PbTe and Bi₂Te₃.", "With spin–orbit coupling a gap in r²SCAN is usually too narrow, so it needn't be nearer the real one than the gap without."], "caution": "Some of these results are doubtful; see the notes after them.", "structure": {"cell": {"a": 9.16, "b": 6.74, "c": 7.724, "beta": 114.88}, "sites": [["Bi", "4e", 0, 0.4465, 0.25], ["Zn", "4a", 0, 0, 0], ["F", "4e", 0, 0.0918, 0.25], ["F", "8f", 0.0033, 0.3071, 0.9582], ["F", "8f", 0.2357, 0.0091, 0.6194]], "relaxed_in": "r²SCAN", "starting_structure": "a calculated one from the Alexandria database"}, "values": {"bulk_modulus_GPa": null, "shear_modulus_GPa": null, "young_modulus_GPa": null, "poisson_ratio": null, "elastically_stable": null, "elastic_constants_GPa": null, "density_g_per_cm3": 5.67}, "ground_state": {"method": "r²SCAN", "program": "dft", "energy_above_hull_meV_per_atom": 61, "magnetic_order": "none"}, "notes_on_the_results": {"notes": ["A strain of about 1% moves atoms by up to 0.19 Å, too far for the stresses to be taken as linear in it, so there are no reliable elastic constants. The crystal is very soft along that motion, or unstable. Atoms of the site F3, counting that element's sites in the structure's order, move furthest, one of them roughly along [011], under the strain ε₅ = −1.5%, ε₆ = +1.5% (x along a and y in the plane of a and b).", "A linear fit to the stresses all the same gives, in GPa, C₁₁ = 145, C₁₂ = 21.0, C₁₃ = 65.3, C₂₂ = 115, C₂₃ = 64.0, C₃₃ = 120, C₄₄ = 25.6, C₅₅ = 44.5, C₆₆ = 13.6, C₁₅ = 27.5, C₂₅ = −30.5, C₃₅ = −27.1, C₄₆ = −11.7 (atoms relaxed under strains of about 1%, x along a and y in the plane of a and b). Hill's mean of those gives a bulk modulus of 72.6 GPa and a shear modulus of 23.7 GPa. These numbers may be far off, and don't count as results.", "The remaining notes are on the crystal's structure and ground state.", "Learned potentials relaxed some other structures of this formula and put them higher, and DFT didn't calculate them, so one may still be lower."]}, "run_times": {"this_property": ["r²SCAN relaxation in a fixed cell for the elastic constants, 8 runs (14 atoms, 98 k-points): from 12 s (6 steps) to 27 s (9 steps) on 16 vCPUs (AMD EPYC), summing to 2.5 min."]}}